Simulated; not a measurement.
{"formula": "Zr2Au3", "space_group": "P4/nmm", "property": "orbital make-up of the electronic states", "method": {"name": "r²SCAN, with Löwdin's projections of the states", "program": "our DFT code", "known_error": "In our tests on 61 crystals, our DFT code and VASP agreed within 0.05 eV on a centre and 1 point on a share nine times in ten, but another choice of orbitals often changes a share by 10 to 60% of itself, and typically moves a centre by 0.1 eV, or by 0.3 for an early metal's d and 0.7 for a metal's p."}, "notes": ["Our DFT code projects the states on free atoms' orbitals, made orthogonal by Löwdin's method, and our own script averages over energy, so counts and shares are approximate.", "A shell's centre is the mean energy of the middle 80% of its filled states, over all its element's atoms, and its marks are the means around their 10% and 90% points. Its count includes its share of the bonds, so a formally empty shell has one too.", "Energies are from the Fermi level, and states are counted down to −12 eV, or −17 for Zr 4d. A shell may have gaps between its marks, so its centre is a mean and needn't be a level. Weight in a distant band can pull a mark far out, and the centre too.", "Densities of states are of both spins, and are converged to about 5%, except beside narrow peaks and in dips. Those at the Fermi level are averaged over about 0.1 eV, so beside a steep edge they take in its tail.", "The rest of the states lies in shells that aren't named, such as most elements' outer s, or in no orbital, as between the atoms. Most metals' empty p shells aren't projected on, so their neighbours' counts and shares take in part of that weight.", "These states are calculated without spin–orbit coupling, which would split Au 5d."], "caution": "The crystal's structure or ground state is in some doubt; see the notes after the results.", "values": {"filled_shells": {"Zr 4d": {"electrons_per_atom": 3.1, "centre_eV": -2.36, "lower_mark_eV": -6.3, "upper_mark_eV": -0.4}, "Au 5d": {"electrons_per_atom": 9.6, "centre_eV": -5.25, "lower_mark_eV": -6.6, "upper_mark_eV": -3.8}}, "states_at_the_fermi_level_per_eV_per_atom": 0.41, "mean_states_per_eV_per_atom_in_ranges_from_the_fermi_level": {"−1.5 to 0 eV": 0.56, "−0.3 to 0 eV": 0.51, "0 to 0.3 eV": 0.31, "0 to 1.5 eV": 0.66}, "shares_at_the_fermi_level_percent": {"Zr 4d": 69, "Au 5d": 9, "the rest": 21}, "states_at_the_fermi_level_per_eV_per_atom_of_its_element": {"Zr 4d": 0.7, "Au 5d": 0.064}}, "structure": {"origin_choice": 2, "cell": {"a": 3.56, "c": 15.168}, "sites": [["Zr", "2c", 0.25, 0.25, 0.0629], ["Zr", "2c", 0.25, 0.25, 0.6464], ["Au", "2c", 0.25, 0.25, 0.258], ["Au", "2c", 0.25, 0.25, 0.4526], ["Au", "2c", 0.25, 0.25, 0.8432]], "relaxed_in": "r²SCAN", "starting_structure": "a calculated one, made by putting other elements into a structure from the Materials Project or the Crystallography Open Database and relaxing it with the learned potential PET-OMat"}, "ground_state": {"method": "r²SCAN", "program": "our DFT code", "energy_above_hull_meV_per_atom": 20, "magnetic_order": "ferromagnetic", "kind_of_order_is_decided_in_this_method": false}, "notes_on_the_results": {"notes": ["Within 1.5 eV of the Fermi level the density of states, per eV and atom and averaged over about 0.1 eV, is highest (1.14) at +1.15 eV. Within 1.5 eV of the Fermi level it is lowest (0.29) at +0.20 eV.", "The remaining notes are on the crystal's structure and ground state.", "The magnetic order is undecided, since the lowest states are too close to rank with confidence. DFT often gives a metal weak moments that the real one lacks, so this one's may not be real."]}, "run_times": {"this_property": ["Our DFT code, r²SCAN single point with density of states (10 atoms, 300 k-points, 1,620-point k-mesh for the density of states, spin-polarised): 32 s on 16 vCPUs (AMD EPYC)."]}}